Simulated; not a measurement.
{"material": "amorphous Si₀.₆La₀.₄O₁.₈ on GaN", "family": "amorphous insulators on GaN and silicon carbide", "design": {"channel": "GaN", "host": "Si", "guest": "La", "share": 0.4, "nitrogen": 0}, "what": "one cell of amorphous Si₀.₆La₀.₄O₁.₈", "formula": "La16O72Si24", "method": "Quenched from the melt with the learned potential PET-MAD, which also gave the vibrations, and relaxed with its cell in r²SCAN (our DFT code). The gap with vibrations is from one snapshot, so its difference from the gap at rest is noisy. A gap is at Γ. It passes over one filled level for every 20 anions, and up to as many empty ones that are spread over fewer than ten atoms. The optical permittivity is from r²SCAN in VASP.", "check_against_measurements": {"summary": "Barriers for holes were compared with 18 photoemission values from three groups, mostly of simple oxides on GaN. A change of insulator within one group's values was 0.63 eV off, against 1.03 eV for predicting no change, but among the metal oxides alone it was hardly better than predicting no change. Barriers for electrons failed the same check (1.6 eV off, no better than no change), and oxynitrides, the interface's own dipole and the other properties are unchecked.", "properties": {"barrier for holes": {"bar": "missed, with an error in a change of 0.63 eV, where 0.5 was allowed and predicting no change gives 1.03", "least_change_taken_as_resolved": "0.65 eV"}}, "failed": {"barrier for electrons": "an error in a change of 1.63 eV, against a bar of 0.50 and 1.60 for predicting no change"}}, "known_limit": "Against 12 measured cases on GaN and SiC, ten of this method's conduction edges were within about 0.8 eV, as often high as low. MgO's was about 3 eV too low, and that of an oxide of Al and Ti 1.5 eV too high. So a change in the barrier for electrons between insulators was no better than predicting none.", "caveats": ["By our own rule, a cell is partly crystallised if its cations' strongest Bragg peak is over half a perfect crystal's. Glassy ones have 0.15 to 0.4 of it, and some lie between.", "The hybrid's gaps of these glasses can miss those of real films by about 2 eV either way. Silica's is 9.9 eV against a measured 8.9 (Afanas'ev and Stesmans, 2000), and MgO's barriers on GaN are 2.3 eV for holes and 0.1 for electrons, against a measured 1.2 and 2.8 (Supardan and colleagues, 2019)."], "quench_ps": 13.8, "partly_crystallised": false, "density_g_cm3": 4.151, "optical_permittivity_zz": 3.018, "gap_ev": {"r2scan": 5.129, "hse06": 6.299, "dielectric_dependent_pbe0": 7.837, "dielectric_dependent_pbe0_with_vibrations": 7.383}, "cations": {"La": {"anions_around": 7.438, "median_bond_angstrom": 2.514}, "Si": {"anions_around": 4.0, "median_bond_angstrom": 1.627}}, "largest_force_left_ev_angstrom": 0.055, "structure_from_learned_potential": {"lattice_angstrom": [[11.735, 0.0, 0.0], [0.0, 11.735, 0.0], [0.0, 0.0, 11.735]], "sites_fractional": [["Si", 0.2982, 0.7362, 0.0457], ["La", 0.1578, 0.2649, 0.6542], ["O", 0.6288, 0.4552, 0.7047], ["Si", 0.5518, 0.5464, 0.3337], ["O", 0.166, 0.5366, 0.3013], ["O", 0.5304, 0.0976, 0.0529], ["Si", 0.4538, 0.1567, 0.9571], ["Si", 0.7245, 0.7277, 0.0521], ["Si", 0.8503, 0.2069, 0.5862], ["O", 0.8134, 0.0715, 0.9221], ["Si", 0.3019, 0.2704, 0.4187], ["O", 0.99, 0.5298, 0.8672], ["O", 0.474, 0.9264, 0.2982], ["O", 0.3761, 0.7838, 0.1497], ["O", 0.3079, 0.7574, 0.7509], ["O", 0.7125, 0.001, 0.7326], ["O", 0.191, 0.4172, 0.7838], ["O", 0.2286, 0.6244, 0.0772], ["O", 0.7784, 0.801, 0.9495], ["Si", 0.7161, 0.4975, 0.1195], ["O", 0.5953, 0.4407, 0.4101], ["O", 0.1174, 0.1054, 0.8058], ["O", 0.62, 0.6836, 0.6335], ["Si", 0.0372, 0.5308, 0.3515], ["O", 0.2745, 0.9735, 0.2342], ["Si", 0.9046, 0.6889, 0.4986], ["O", 0.1101, 0.9986, 0.6113], ["O", 0.7282, 0.8108, 0.1611], ["O", 0.7892, 0.3271, 0.577], ["O", 0.5631, 0.1373, 0.6378], ["O", 0.2165, 0.1734, 0.4726], ["Si", 0.4986, 0.6254, 0.9513], ["Si", 0.5228, 0.6738, 0.5328], ["La", 0.1319, 0.206, 0.0038], ["O", 0.5955, 0.6797, 0.0312], ["O", 0.1161, 0.631, 0.7239], ["Si", 0.1816, 0.7541, 0.7019], ["Si", 0.8632, 0.2911, 0.1029], ["O", 0.1068, 0.8528, 0.7735], ["La", 0.2694, 0.6183, 0.4561], ["La", 0.8287, 0.4007, 0.7854], ["Si", 0.6448, 0.5871, 0.7329], ["O", 0.2947, 0.7939, 0.3597], ["O", 0.8226, 0.582, 0.5153], ["O", 0.0171, 0.73, 0.9993], ["O", 0.0764, 0.8676, 0.1697], ["La", 0.668, 0.8767, 0.345], ["O", 0.0183, 0.9517, 0.9732], ["O", 0.484, 0.3385, 0.1399], ["Si", 0.5238, 0.3818, 0.017], ["La", 0.4587, 0.1395, 0.2266], ["O", 0.9887, 0.2944, 0.1566], ["O", 0.8402, 0.0093, 0.2963], ["O", 0.5079, 0.2847, 0.9214], ["La", 0.0338, 0.5362, 0.0716], ["La", 0.8014, 0.4293, 0.3978], ["O", 0.8722, 0.3206, 0.9701], ["La", 0.9187, 0.734, 0.8155], ["Si", 0.0749, 0.9898, 0.7447], ["O", 0.0022, 0.4197, 0.6818], ["La", 0.2688, 0.9514, 0.496], ["O", 0.7994, 0.1701, 0.1434], ["O", 0.3662, 0.2306, 0.6824], ["O", 0.0293, 0.6357, 0.4468], ["O", 0.7713, 0.0974, 0.5425], ["O", 0.651, 0.4387, 0.0114], ["O", 0.2901, 0.3823, 0.5013], ["O", 0.6229, 0.9331, 0.5377], ["O", 0.9333, 0.7663, 0.6113], ["O", 0.0136, 0.407, 0.4099], ["Si", 0.0826, 0.4975, 0.766], ["La", 0.9425, 0.9493, 0.4976], ["O", 0.2189, 0.8394, 0.9993], ["O", 0.8471, 0.1855, 0.729], ["O", 0.8525, 0.7891, 0.4144], ["O", 0.2598, 0.2835, 0.2866], ["O", 0.4469, 0.5609, 0.5523], ["Si", 0.0838, 0.8459, 0.0293], ["O", 0.4499, 0.5013, 0.991], ["La", 0.4727, 0.8357, 0.7383], ["La", 0.8485, 0.9671, 0.0759], ["O", 0.7895, 0.3928, 0.1708], ["La", 0.4957, 0.3627, 0.5718], ["O", 0.6396, 0.5465, 0.2236], ["La", 0.0493, 0.2214, 0.3383], ["O", 0.6424, 0.1008, 0.2978], ["O", 0.165, 0.3893, 0.0476], ["O", 0.4406, 0.7815, 0.5487], ["O", 0.9316, 0.9788, 0.7431], ["Si", 0.4369, 0.1169, 0.7032], ["O", 0.4191, 0.5525, 0.3061], ["O", 0.3954, 0.7148, 0.9485], ["Si", 0.7744, 0.1321, 0.2809], ["O", 0.9766, 0.1817, 0.5414], ["O", 0.1879, 0.7781, 0.5671], ["O", 0.0958, 0.0933, 0.1742], ["O", 0.8356, 0.2301, 0.3536], ["Si", 0.1329, 0.9769, 0.2352], ["O", 0.7689, 0.6013, 0.7882], ["O", 0.3261, 0.1735, 0.0068], ["La", 0.3052, 0.4497, 0.1674], ["O", 0.583, 0.6687, 0.4048], ["O", 0.4337, 0.229, 0.419], ["Si", 0.826, 0.0603, 0.7906], ["O", 0.942, 0.5487, 0.2555], ["O", 0.7926, 0.6027, 0.0692], ["O", 0.3856, 0.999, 0.6536], ["Si", 0.6608, 0.0406, 0.6083], ["O", 0.095, 0.9802, 0.3682], ["O", 0.4609, 0.0839, 0.8367], ["Si", 0.3596, 0.8615, 0.2603], ["O", 0.5437, 0.6309, 0.8213]]}, "structure_after_r2scan": {"lattice_angstrom": [[12.0, -0.069, 0.332], [-0.069, 11.283, 0.058], [0.332, 0.058, 11.971]], "sites_fractional": [["Si", 0.2987, 0.7389, 0.0377], ["La", 0.1477, 0.2546, 0.6453], ["O", 0.6241, 0.4506, 0.7061], ["Si", 0.5571, 0.5371, 0.3347], ["O", 0.1744, 0.5583, 0.3084], ["O", 0.4878, 0.0835, 0.0534], ["Si", 0.4415, 0.1576, 0.9521], ["Si", 0.7259, 0.7365, 0.0512], ["Si", 0.8515, 0.2061, 0.5833], ["O", 0.8025, 0.0693, 0.9211], ["Si", 0.3001, 0.27, 0.4255], ["O", 0.9676, 0.5309, 0.8735], ["O", 0.491, 0.9059, 0.2824], ["O", 0.3584, 0.7724, 0.1517], ["O", 0.3056, 0.7452, 0.7636], ["O", 0.7125, 0.9965, 0.7321], ["O", 0.1491, 0.387, 0.8386], ["O", 0.226, 0.6196, 0.0567], ["O", 0.7831, 0.8091, 0.9471], ["Si", 0.7276, 0.4951, 0.1199], ["O", 0.6011, 0.4296, 0.4099], ["O", 0.1136, 0.1044, 0.79], ["O", 0.6118, 0.6821, 0.6299], ["Si", 0.0425, 0.5542, 0.3471], ["O", 0.2972, 0.9759, 0.2494], ["Si", 0.9005, 0.6973, 0.5046], ["O", 0.1003, 0.9913, 0.6056], ["O", 0.732, 0.8189, 0.159], ["O", 0.7927, 0.3303, 0.574], ["O", 0.5623, 0.1331, 0.641], ["O", 0.2234, 0.1625, 0.4815], ["Si", 0.5081, 0.6329, 0.9558], ["Si", 0.5206, 0.6712, 0.5329], ["La", 0.1288, 0.2042, 0.9796], ["O", 0.5999, 0.6853, 0.0348], ["O", 0.1212, 0.6153, 0.7419], ["Si", 0.1861, 0.7426, 0.7141], ["Si", 0.8413, 0.2721, 0.0783], ["O", 0.1067, 0.8481, 0.7759], ["La", 0.2747, 0.6066, 0.4664], ["La", 0.8182, 0.3983, 0.7779], ["Si", 0.6435, 0.5881, 0.7283], ["O", 0.308, 0.7869, 0.3679], ["O", 0.8207, 0.5842, 0.5215], ["O", 0.0151, 0.7604, 0.003], ["O", 0.1076, 0.8774, 0.1668], ["La", 0.6743, 0.8755, 0.3495], ["O", 0.0469, 0.9895, 0.9869], ["O", 0.4744, 0.3325, 0.1427], ["Si", 0.527, 0.3786, 0.0246], ["La", 0.475, 0.1338, 0.2344], ["O", 0.955, 0.2073, 0.1079], ["O", 0.8377, 0.0138, 0.2779], ["O", 0.5206, 0.2806, 0.9282], ["La", 0.0276, 0.5553, 0.0702], ["La", 0.8057, 0.4374, 0.3967], ["O", 0.8416, 0.312, 0.9509], ["La", 0.915, 0.735, 0.811], ["Si", 0.0684, 0.9833, 0.7381], ["O", 0.0083, 0.4144, 0.688], ["La", 0.2705, 0.9468, 0.4987], ["O", 0.7488, 0.1778, 0.1421], ["O", 0.3666, 0.2333, 0.6852], ["O", 0.0239, 0.6528, 0.4467], ["O", 0.7715, 0.0956, 0.5412], ["O", 0.6536, 0.432, 0.0282], ["O", 0.2807, 0.3823, 0.5109], ["O", 0.6216, 0.9249, 0.5453], ["O", 0.9298, 0.7749, 0.6132], ["O", 0.0099, 0.4212, 0.3942], ["Si", 0.0691, 0.484, 0.7873], ["La", 0.951, 0.9633, 0.4814], ["O", 0.2293, 0.8468, 0.9864], ["O", 0.8481, 0.181, 0.723], ["O", 0.8484, 0.7986, 0.4221], ["O", 0.2594, 0.2959, 0.3009], ["O", 0.4479, 0.5513, 0.5527], ["Si", 0.0996, 0.8679, 0.0289], ["O", 0.4589, 0.5032, 0.9963], ["La", 0.4667, 0.8327, 0.7397], ["La", 0.8614, 0.9755, 0.0721], ["O", 0.8214, 0.3989, 0.1526], ["La", 0.5008, 0.3529, 0.5721], ["O", 0.6551, 0.5387, 0.2301], ["La", 0.0549, 0.2522, 0.2835], ["O", 0.6432, 0.0987, 0.3232], ["O", 0.122, 0.3808, 0.1245], ["O", 0.4373, 0.7791, 0.5511], ["O", 0.9296, 0.9698, 0.7584], ["Si", 0.433, 0.1147, 0.7053], ["O", 0.4292, 0.5395, 0.3058], ["O", 0.4081, 0.7257, 0.9511], ["Si", 0.7673, 0.1375, 0.2772], ["O", 0.9746, 0.1819, 0.5325], ["O", 0.1964, 0.764, 0.5811], ["O", 0.1475, 0.1107, 0.1685], ["O", 0.8381, 0.2384, 0.336], ["Si", 0.1607, 0.9884, 0.2335], ["O", 0.7658, 0.6062, 0.7735], ["O", 0.3152, 0.2001, 0.9736], ["La", 0.2994, 0.4546, 0.1722], ["O", 0.5837, 0.6638, 0.4057], ["O", 0.4295, 0.2298, 0.4191], ["Si", 0.8205, 0.0547, 0.7918], ["O", 0.9563, 0.5782, 0.2509], ["O", 0.7952, 0.6096, 0.0659], ["O", 0.378, 0.9968, 0.6552], ["Si", 0.6621, 0.0353, 0.6114], ["O", 0.1043, 0.9891, 0.3593], ["O", 0.4564, 0.0792, 0.8347], ["Si", 0.3702, 0.851, 0.2614], ["O", 0.5537, 0.6375, 0.8265]]}, "run_times": ["r²SCAN and HSE06 on the channel's crystal in our DFT code (4 atoms): 11 s on 16 vCPUs (Intel Xeon).", "melt, quench and vibrations of the glass with PET-MAD, 6 runs (112 atoms): 1,949 to 2,708 s each on 4 vCPUs (AMD EPYC).", "r²SCAN relaxation of the glass in our DFT code, 6 runs (112 atoms): 209 to 543 s each on 16 vCPUs (AMD EPYC).", "levels of the glass in our DFT code, once with HSE06 and twice with dielectric-dependent PBE0, 6 runs (112 atoms): 307 to 638 s each on 16 vCPUs (AMD EPYC).", "melt and quench of the insulator on the channel with PET-MAD, 10 runs (289 atoms): 918 to 1,954 s each on 16 vCPUs (AMD EPYC, Intel Xeon).", "r²SCAN relaxation of the stack in our DFT code, 10 runs (379 atoms): 397 to 1,774 s each on 16 vCPUs (AMD EPYC, Intel Xeon)."]}